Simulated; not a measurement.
{"material": "anatase TiO₂ with 2 Mg for Ti and 4 Ta for Ti in 12 formula units, in the lowest arrangement found, stress-free", "wanted": "its permittivity, soft modes and gap, as a capacitor's dielectric", "series": ["anatase TiO₂ with 2 Mg for Ti and 4 M for Ti in 12 formula units, in the lowest arrangement found, stress-free: M changes", "anatase TiO₂ with 2 Mg for Ti in 12 formula units, made neutral, in the lowest arrangement found, stress-free: what makes it neutral changes", "anatase TiO₂ with n times 1 Mg for Ti and 2 Ta for Ti, in the lowest arrangement found, stress-free: the share changes", "anatase TiO₂ with 2 M for Ti and 4 Ta for Ti in 12 formula units, in the lowest arrangement found, stress-free: M changes"], "method": "Plane-wave PAW DFT in VASP 6.6.1 (a patched build, r10), at 0 K and without spin, in a neutral periodic cell, Ti₆Mg₂Ta₄O₂₄. It has a cutoff of 600 eV, mostly the GW potentials, a correction for Pulay stress, and 16 k-points, moved a quarter of a step off Γ. The learned potential PET-MAD relaxed all 626 distinct arrangements of the added and missing atoms. It then searched for distortions from 222 shaken starts, and PBEsol relaxed its lowest 6 minima and went on from the lowest. The arrangements had two searches, of which the second and longer favoured symmetric ones, and replaced the first only if PBEsol put it 3 meV per formula unit lower. As the cell repeats, its added Ta and Mg atoms form endless sheets of sites under 4 Å apart. Each functional relaxed the atoms and the lattice itself, and went on downhill wherever a vibration at Γ was unstable, alone or with a strain, whose stiffness was taken from the learned potential. So only distortions with this cell's period were tried. Force constants are by central differences: along all 105 directions in PBEsol, and along the soft and polar ones (21 in r²SCAN+rVV10 and 21 in the LDA) in the others, with PBEsol's between the rest. Optical permittivities and Born charges are by perturbation theory, which VASP doesn't have for meta-GGAs. So each permittivity that is labelled r²SCAN+rVV10 has that functional's structure and forces, but PBEsol's optical part and Born charges on that structure. For fields of 1 MV/cm, the atoms are relaxed at fixed strain under the field's forces on their zero-field Born charges, with the symmetry that the field leaves. Gaps are on a finer mesh through Γ. A hybrid's is for the r²SCAN+rVV10 structure, as PBEsol's gap there plus the hybrid's change from it on a coarse mesh. The dielectric-dependent hybrid is PBE0 with its share of exact exchange set to 1 over PBEsol's mean optical permittivity there.", "definitions": "Permittivities are relative and at fixed strain, for one domain with classical ions at 0 K, and have no part from moving walls, hopping defects or carriers. a, b and c are the conventional axes of the ideal anatase structure, as this cell deforms them. Where it shears them, values along a, b and c are along the three perpendicular directions that lie nearest to them. A mean is a third of the trace. A numerical range is for every force constant being 0.1 eV/Å² stiffer or softer, and a permittivity is given as over a value where a direction that carries a dipole is too flat to resolve. The permittivity between two fields is the change in electric displacement over the change in field, each applied to the relaxed cell. An axis's soft mode is the lowest transverse vibration that gives at least a tenth of the ions' permittivity along it, or else the one that gives most. Where several give about a tenth, a slight change in the forces can change which that is. A negative frequency is an imaginary one. A polar distortion is one that allows a polarisation which the ions on their ideal sites wouldn't, and may be only a dopant's off-centring. Shifts are from the nearest ideal sites, less the anions' mean shift. Their polarisation has no part from the electrons, and includes that of the atoms that move around a dopant or vacancy, which isn't ferroelectricity. Space groups hold within 0.012 Å, and coordinations are Hoppe's effective ones. A cell's framework is the bonds of the cations on Ti's sites, up to 1.3 times each one's mean length. The cell counts as its phase while it keeps most of the ideal framework's bonds, gains few others, and keeps roughly its shape, so it may be tilted, distorted, or rebuilt around a dopant.", "known_errors": ["Against measurements, where the first method is judged by marks that were set beforehand. In these checks alone, a cell with any polar distortion counts as having a 1/ε of 0, since none of the measured crystals is ferroelectric.", "1/ε of rutile, anatase, SnO₂ and GeO₂ at room temperature, in r²SCAN+rVV10, PBEsol and the LDA: 7 values are off by a mean 27%, 31% and 21%, or with signs −23%, −31% and −19% (mark 20%). That misses.", "1/ε of rutile, titanates and BaZrO₃ under 50 K, in r²SCAN+rVV10, PBEsol and the LDA: 6 values are off by a mean 32%, 49% and 31%, or with signs −27%, −49% and −2.7% (mark 20%). That misses.", "1/ε between undoped oxides or their axes, in r²SCAN+rVV10, PBEsol and the LDA: 20 changes are off by 23%, 24% and 26% of their mean size (mark 50%); the sign is right in 20, 20 and 20 of 20 (mark 80%). That passes. Scored again afterwards, with each polar cell's own permittivity: 20 changes are off by 24%, 26% and 26% of their mean size; the sign is right in 20, 19 and 20 of 20.", "1/ε with doping or alloying, in rutile, perovskites and MgO, where Al in rutile has only a sign, in r²SCAN+rVV10, PBEsol and the LDA: 7 changes are off by 132%, 122% and 136% of their mean size (mark 50%); the sign is right in 8, 5 and 7 of 10 (mark 80%). That misses. Scored again afterwards, with each polar cell's own permittivity: 7 changes are off by 62%, 72% and 63% of their mean size; the sign is right in 8, 6 and 7 of 10.", "SrTiO₃'s permittivity between ±1 MV/cm at room temperature, from a fit that is probably extrapolated, and which of two directions in rutile a field lowers more, in r²SCAN+rVV10, PBEsol and the LDA: 1 value is off by 39%, 54% and 17%, or with signs 39%, 54% and 17% (mark 30%); the sign is right in 1, 1 and 1 of 1 (mark 100%). That misses.", "Undoped oxides' soft modes at room temperature, in r²SCAN+rVV10, PBEsol and the LDA: 11 values are off by a mean 17%, 27% and 15%, or with signs −14%, −27% and −9% (mark 15%). That misses.", "Undoped oxides' lattice constants at room temperature, in r²SCAN+rVV10, PBEsol and the LDA: 12 values are off by a mean 0.2%, 0.3% and 1.2%, or with signs −0.2%, −0.3% and −1.2% (mark 0.5%). That passes.", "Undoped oxides' optical permittivity, which for the first method is PBEsol's on its structure, in r²SCAN+rVV10, PBEsol and the LDA: 7 values are off by a mean 15%, 16% and 15%, or with signs 15%, 16% and 15% (mark 10%). That misses.", "Undoped oxides' gaps, mostly optical ones, in HSE06, the dielectric-dependent hybrid, r²SCAN+rVV10, PBEsol and the LDA: 18 values are off by a mean 8%, 6%, 29%, 42% and 40%, or with signs −2.6%, 3.0%, −29%, −42% and −40% (mark 10%); 11 changes are off by 38%, 20%, 38%, 48% and 43% of their mean size (mark 50%); the sign is right in 10, 11, 10, 9 and 10 of 11 (mark 80%). That passes.", "A ferroelectric cell's permittivity is that of one frozen domain. So a dopant or strain that makes it more polar can lower it here, and yet raise it at room temperature, by bringing the Curie point nearer. No such permittivity has a check against measurements.", "A finer k-mesh moved a soft mode's force constant by up to 0.1 eV/Å² in rutile, anatase and SrTiO₃, which is about 3% of a permittivity of 100, and 30% of one of 1,000. Equivalent axes can differ by as much. Four cases were repeated whole on finer meshes, which moved their gaps by under 1%.", "In the first 63 repeats in Quantum ESPRESSO, with other potentials, PBEsol's 1/ε differed by a median 3%. Soft crystals differed more: KTaO₃'s permittivity was about 330 here and 2,500 there, and BaO's 109 and 75.", "A doped cell is one arrangement, and not an average over them. So the arrangement, and the cell's shape, can decide the sign of a change, and of a trend with the share.", "The learned potential slightly favours polar forms. Of the first 135 cells that were searched again from another seed, two ended lower, by 1 and 4 meV per formula unit. "], "static_permittivity_along_a_b_c": {"r²SCAN+rVV10": [44.4, 37.6, 19.2], "PBEsol": [49.4, 41.0, 20.1], "LDA": [40.3, 34.9, 19.0]}, "mean_static_permittivity": {"r²SCAN+rVV10": 33.7, "PBEsol": 36.8, "LDA": 31.4}, "optical_permittivity_along_a_b_c": {"PBEsol on the r²SCAN+rVV10 structure": [5.63, 5.6, 5.18], "PBEsol": [5.62, 5.59, 5.17], "LDA": [5.65, 5.62, 5.19]}, "along a (the most polarisable axis in PBEsol)": {"static_permittivity's_numerical_range": {"r²SCAN+rVV10": [43.7, 45.1], "PBEsol": [48.5, 50.4], "LDA": [39.8, 40.9]}, "permittivity_between_fields_of_±1_MV_per_cm": {"r²SCAN+rVV10": 43.9, "PBEsol": 48.7, "LDA": 40.1}, "polarisation_gained_in_each_field_uC_per_cm2": {"r²SCAN+rVV10": [3.8, 3.8], "PBEsol": [4.23, 4.23], "LDA": [3.47, 3.47]}, "energy_stored_in_each_field_J_per_cm3": {"r²SCAN+rVV10": [1.88, 1.88], "PBEsol": [2.09, 2.09], "LDA": [1.73, 1.73]}}, "soft_mode_along_a_b_c_per_cm": {"r²SCAN+rVV10": [122, 104, 340], "PBEsol": [117, 98, 318], "LDA": [122, 257, 338]}, "its_share_of_the_ions'_permittivity": {"r²SCAN+rVV10": [0.12, 0.11, 0.17], "PBEsol": [0.17, 0.14, 0.13], "LDA": [0.12, 0.24, 0.12]}, "the_cell's_lowest_and_highest_optical_vibration_per_cm": {"PBEsol": [71, 868]}, "gap_eV": {"r²SCAN+rVV10": 3.05, "PBEsol": 2.65, "LDA": 2.65, "HSE06": 4.2, "dielectric-dependent hybrid": 4.32}, "dielectric-dependent_hybrid's_share_of_exact_exchange": 0.183, "space_group": {"r²SCAN+rVV10": "P-1", "PBEsol": "P-1", "LDA": "P-1"}, "a_b_c_A": {"r²SCAN+rVV10": [3.821, 3.823, 9.779], "PBEsol": [3.82, 3.821, 9.833], "LDA": [3.791, 3.792, 9.749]}, "angles_deg": {"r²SCAN+rVV10": [89.9, 90.0, 90.0], "PBEsol": [89.9, 89.9, 90.0], "LDA": [89.9, 89.9, 90.0]}, "volume_per_formula_unit_A3": {"r²SCAN+rVV10": 35.71, "PBEsol": 35.88, "LDA": 35.03}, "mean_polar_shift_of_Ti_along_a_b_c_A": {"r²SCAN+rVV10": [0.0, 0.0, 0.0], "PBEsol": [0.0, 0.0, 0.0], "LDA": [0.0, 0.0, 0.0]}, "what_explains_them_in_r²SCAN+rVV10": {"by_element": {"Ti": {"mean_bond_A": 1.952, "shortest_bond_A": 1.883, "coordination": 5.9, "largest_shift_A": 0.06, "mean_PBEsol_born_charge_along_a_b_c_e": [6.55, 5.99, 5.28]}, "Ta": {"mean_bond_A": 1.97, "shortest_bond_A": 1.917, "coordination": 5.9, "largest_shift_A": 0.06, "mean_PBEsol_born_charge_along_a_b_c_e": [6.46, 7.23, 6.32]}, "Mg": {"mean_bond_A": 2.043, "shortest_bond_A": 2.004, "coordination": 5.9, "largest_shift_A": 0.02, "mean_PBEsol_born_charge_along_a_b_c_e": [2.37, 2.49, 2.49]}, "O": {"largest_shift_A": 0.12, "mean_PBEsol_born_charge_along_a_b_c_e": [-2.91, -2.91, -2.58]}}, "framework's_bonds": {"ideal": 72, "lost": 0, "new": 0}, "valence_edge": {"over_the_mean_potential_at_the_oxygen_cores_eV": 122.14, "elements'_shares": {"O": 0.97}}, "conduction_edge": {"over_the_mean_potential_at_the_oxygen_cores_eV": 125.18, "elements'_shares": {"Ti": 0.8, "Ta": 0.12, "O": 0.08}}}, "changes": {"from": "anatase TiO₂, stress-free", "1000 over the mean static permittivity": {"r²SCAN+rVV10": 8.7, "PBEsol": 7.8, "LDA": 9.4, "methods_agree_on_the_sign": "yes"}, "the permittivity between fields of ±1 MV/cm along the most polarisable axis": {"r²SCAN+rVV10": -13.4, "PBEsol": -13.9, "LDA": -13.0, "methods_agree_on_the_sign": "yes"}, "the gap, in eV": {"r²SCAN+rVV10": 0.5, "PBEsol": 0.51, "LDA": 0.54, "HSE06": 0.51, "dielectric-dependent hybrid": 0.82, "methods_agree_on_the_sign": "yes"}}, "r²SCAN+rVV10_structure": {"cell_A": [[7.643, -0.001, 0.003], [1.912, 5.737, 4.894], [1.913, -5.731, 4.886]], "fractional_positions": {"Ti": "0.9960 0.3288 0.6648; 0.0023 0.6672 0.3272; 0.5006 0.6644 0.3283; 0.3727 0.4161 0.0894; 0.3790 0.7545 0.7519; 0.8744 0.4190 0.0884", "Ta": "0.0000 0.0020 0.0040; 0.5016 0.3373 0.6728; 0.3750 0.0813 0.4127; 0.8734 0.7460 0.7438", "Mg": "0.4991 0.0016 0.9985; 0.8759 0.0818 0.4182", "O": "0.1056 0.1283 0.4704; 0.1038 0.4610 0.1250; 0.3918 0.5484 0.8771; 0.2685 0.2936 0.6298; 0.4740 0.2236 0.8832; 0.5952 0.1302 0.4694; 0.3918 0.2179 0.2164; 0.3985 0.8709 0.5424; 0.2712 0.6223 0.2916; 0.2694 0.9551 0.9462; 0.4747 0.5469 0.5438; 0.6020 0.4646 0.1267; 0.1065 0.7897 0.7868; 0.4768 0.8730 0.2174; 0.9003 0.5365 0.8728; 0.7677 0.3011 0.6324; 0.9765 0.2125 0.8742; 0.8982 0.2103 0.1992; 0.9010 0.8597 0.5335; 0.7730 0.6187 0.2900; 0.7798 0.9532 0.9473; 0.9832 0.5349 0.5396; 0.6073 0.7822 0.7843; 0.9832 0.8654 0.2003"}}, "run_times": ["a search with the learned potential PET-MAD (36 atoms): 189 s on 16 vCPUs (Intel Xeon).", "a search with the learned potential PET-MAD (36 atoms): 395 s on 32 vCPUs (AMD EPYC).", "PBEsol relaxation in VASP, 7 runs (36 atoms): 426 to 712 s each on 32 vCPUs (AMD EPYC).", "PBEsol forces on displaced atoms in VASP, 12 runs (36 atoms): 929 to 1,787 s each on 32 vCPUs (AMD EPYC, Intel Xeon).", "r²SCAN+rVV10 relaxation in VASP, 2 runs (36 atoms): 1,089 to 1,464 s each on 32 vCPUs (AMD EPYC).", "PBEsol permittivity and Born charges by perturbation theory in VASP, 2 runs (36 atoms): 2,160 to 5,998 s each on 32 vCPUs (AMD EPYC).", "r²SCAN+rVV10 forces on displaced atoms in VASP, 10 runs (36 atoms): 889 to 1,407 s each on 32 vCPUs (AMD EPYC, Intel Xeon).", "r²SCAN+rVV10 relaxation under constant forces in VASP (36 atoms): 1,333 s on 32 vCPUs (AMD EPYC).", "r²SCAN+rVV10 levels on a fine mesh in VASP (36 atoms): 744 s on 32 vCPUs (AMD EPYC).", "PBEsol relaxation under constant forces in VASP (36 atoms): 575 s on 32 vCPUs (AMD EPYC).", "PBEsol levels on a fine mesh in VASP, 2 runs (36 atoms): 328 to 598 s each on 32 vCPUs (AMD EPYC, Intel Xeon).", "LDA relaxation in VASP (36 atoms): 856 s on 32 vCPUs (AMD EPYC).", "LDA forces on displaced atoms in VASP, 6 runs (36 atoms): 249 to 1,569 s each on 32 vCPUs (AMD EPYC, Intel Xeon).", "LDA permittivity and Born charges by perturbation theory in VASP (36 atoms): 2,422 s on 32 vCPUs (Intel Xeon).", "LDA relaxation under constant forces in VASP (36 atoms): 455 s on 32 vCPUs (AMD EPYC).", "LDA levels on a fine mesh in VASP (36 atoms): 334 s on 32 vCPUs (AMD EPYC).", "HSE06 single point in VASP (36 atoms): 2,409 s on 32 vCPUs (AMD EPYC).", "dielectric-dependent hybrid single point in VASP (36 atoms): 1,093 s on 32 vCPUs (AMD EPYC)."]}